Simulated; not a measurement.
{"material": "amorphous SiO₂/largely crystalline HfO₂ with an oxide layer of 75% Ba and 25% Mg", "family": "dipole layers between amorphous silica and largely crystalline hafnia", "design": {"dopant": "Ba", "codopant": "Mg", "share": 25}, "added_cations_1e14_per_cm2": {"Ba": 5.44, "Mg": 1.81}, "method": "Learned potentials made this structure. NEP89 quenched the two films, and PET-MAD relaxed them, and then, with every mass set to 25 u, melted the middle of the stack at 5000 K, held it at 3200 K for 4.5 ps, cooled it to 1400 K in 9 ps and then to 100 K, and relaxed it. r²SCAN at 500 eV (PAW, Γ point, dipole correction) then relaxed it for up to 12 steps, towards 0.12 eV/Å. Atoms tagged 0 stayed where the potentials put them, and those tagged 2 moved as one body. The undoped stacks' and crystalline oxides' values were calculated beforehand in the DFT code, with the same PAW files. A threshold shift is the vacuum step of a blank, which is the same stack with a layer of HfO₂, less this stack's.", "check_against_measurements": "This method missed its check: for six elements, differences between mean shifts were 0.32 V off, where 0.25 was allowed and predicting no change gives 0.44. That supports a large change's direction, and not its size. The other quantities are unchecked. No measured shift was compared for Ba.", "limits": "There is no silicon channel, gate metal or fixed charge, and the layer was put at the interface by hand. The potentials have no explicit long-range electrostatics. PET-MAD's energies favour large dipoles more than r²SCAN's do, so it probably exaggerates differences between layers. The slab's free faces can set its gap. The melt's height is fixed by an assumed volume for each oxide, which the added thickness mostly repeats.", "note": "This is one small glass. Its step scatters from glass to glass by 0.6 to 1.2 V, depending on the layer, so only the mean of many is a prediction. A state's shares are as the DFT code divides it among the atoms, and another division would give other shares.", "zero_of_the_shifts": "The blank only adds HfO₂ to HfO₂, which should shift nothing, yet its vacuum step lies 0.26 ± 0.05 V from that of the stack with no layer, for an unknown cause. So the zero of these shifts is unsure by about that much, and those from the blank were mostly more negative than the measured ones.", "threshold_shift_of_all_cells_V": {"mean": -1.314, "standard_error": 0.082, "cells": 126, "mean_from_the_stack_with_no_layer": -1.048}, "r2SCAN": {"vacuum_step_hafnia_less_silica_eV": -0.039, "slab_gap_eV": 3.648, "highest_filled_state_shares": {"O": 0.92, "Si": 0.01, "Hf": 0.01, "Ba": 0.05, "Mg": 0.02}, "lowest_empty_state_shares": {"O": 0.64, "Si": 0.21, "Hf": 0.01, "Ba": 0.11, "Mg": 0.02}, "threshold_shift_V": -1.313, "largest_force_left_eV_per_angstrom": 0.263, "dopants": {"Ba": {"effective_coordination_number": 4.49, "oxygen_bond_angstrom": 2.627, "share_of_its_oxygens_on_Si": 0.3, "share_of_its_oxygens_on_Hf": 0.65}, "Mg": {"effective_coordination_number": 3.76, "oxygen_bond_angstrom": 1.968, "share_of_its_oxygens_on_Si": 0.0, "share_of_its_oxygens_on_Hf": 0.86}}, "Si_O_Si_bridges": 45, "oxygens_on_one_Si": 6, "O_O_bonds": 0}, "structure_from_the_learned_potentials": {"cell_angstrom": [10.5, 10.5, 29.0], "elements": "O O O O Si O O Si O Si O Si O O O O O Si Si O O Si Si Si O Si O O O Si O O O Si Si O O O Si O Si O O Si O Si O O Si O O O O O Si O O O O O O Si O Si Si O O O Si O O Si O O Hf O O O O O Hf O Hf Hf O O O Hf Hf O Hf Hf O O Hf Hf O O O O O O O O O Hf O O Hf Hf O O O O O O O Hf O O O Hf Hf Hf O Hf Hf O O O Hf O O O Hf O O O Hf O Hf O Hf O O O Ba Mg O Ba Ba Ba O Mg O O Ba O O Ba", "tags": "1110101011001110101010100111111101010000011100000000000110011100111100011122121222121121222221111111221212212122121121211121112222122112211121221111111111111111", "positions_angstrom": [[2.897, 4.842, 14.575], [7.642, 8.318, 9.641], [9.556, 2.503, 11.899], [5.884, 2.443, 5.481], [0.338, 1.595, 11.37], [0.564, 1.267, 5.396], [6.954, 1.586, 12.003], [8.22, 1.629, 8.281], [8.838, 6.316, 9.699], [3.06, 5.773, 10.144], [4.979, 0.571, 7.246], [3.121, 4.092, 7.664], [5.041, 10.378, 12.48], [0.414, 8.839, 9.878], [1.262, 8.242, 12.471], [8.508, 2.124, 5.241], [9.259, 8.157, 11.807], [9.2, 8.319, 5.858], [1.563, 8.132, 8.998], [8.0, 7.351, 5.252], [5.524, 0.798, 9.909], [5.835, 0.018, 8.499], [8.191, 7.373, 10.849], [1.862, 1.843, 8.758], [3.276, 1.653, 5.612], [4.286, 7.975, 8.981], [8.307, 2.081, 9.798], [3.558, 4.879, 8.951], [5.158, 3.474, 15.103], [4.561, 4.84, 14.512], [7.381, 4.075, 11.384], [1.725, 6.598, 9.662], [7.012, 6.582, 7.529], [6.909, 5.213, 12.512], [3.934, 6.487, 6.151], [2.976, 8.874, 9.311], [9.583, 1.3, 7.478], [5.411, 6.386, 5.456], [4.66, 1.943, 6.431], [0.157, 7.94, 5.209], [6.974, 6.236, 5.928], [0.074, 0.062, 11.845], [3.043, 2.2, 9.797], [8.004, 2.594, 11.291], [1.915, 0.639, 7.667], [9.534, 1.0, 5.874], [1.792, 3.168, 7.796], [2.84, 7.321, 5.292], [8.152, 7.243, 8.489], [7.395, 0.229, 8.093], [2.162, 9.77, 5.406], [4.149, 7.168, 7.592], [7.429, 4.682, 5.61], [3.195, 5.057, 6.376], [1.643, 8.293, 5.789], [4.431, 2.386, 11.858], [4.256, 6.908, 10.277], [9.048, 9.944, 5.607], [7.467, 2.858, 7.523], [7.044, 6.671, 11.72], [2.796, 4.598, 11.29], [5.438, 1.07, 11.527], [4.41, 3.12, 7.52], [1.981, 0.748, 6.021], [3.03, 2.914, 11.265], [0.582, 1.631, 9.76], [5.489, 8.972, 8.738], [1.658, 2.361, 12.013], [7.337, 3.072, 5.915], [9.196, 7.953, 7.461], [1.437, 8.235, 7.386], [0.224, 8.939, 11.509], [7.538, 0.683, 19.867], [0.78, 8.587, 20.193], [2.47, 0.538, 23.363], [0.717, 6.936, 23.787], [0.649, 1.079, 16.483], [2.473, 9.784, 21.779], [2.564, 3.384, 18.015], [5.97, 9.792, 21.775], [9.469, 0.539, 23.361], [5.97, 7.265, 21.976], [9.403, 10.207, 19.703], [5.97, 0.542, 23.36], [0.784, 3.31, 20.097], [4.225, 0.716, 20.037], [5.97, 2.015, 21.97], [7.458, 2.107, 18.337], [7.721, 8.378, 22.259], [7.72, 4.496, 23.732], [5.97, 5.791, 23.364], [0.721, 3.124, 22.261], [4.221, 4.495, 23.736], [0.816, 0.571, 19.833], [7.809, 7.746, 18.114], [0.893, 1.966, 18.332], [6.647, 6.146, 18.492], [4.103, 5.877, 19.51], [6.201, 8.935, 17.989], [5.019, 6.185, 15.279], [0.72, 4.494, 23.732], [9.47, 7.26, 21.966], [5.805, 3.496, 18.201], [7.723, 6.938, 23.786], [7.766, 8.653, 20.12], [7.721, 3.128, 22.258], [2.47, 7.257, 21.973], [7.883, 2.265, 16.401], [4.219, 8.376, 22.263], [9.727, 4.591, 19.536], [7.72, 9.746, 23.734], [0.718, 9.744, 23.73], [7.846, 3.665, 19.853], [2.47, 2.007, 21.971], [1.992, 8.82, 17.918], [4.191, 8.685, 20.078], [4.218, 6.937, 23.791], [5.795, 4.857, 19.668], [9.471, 2.01, 21.972], [7.971, 7.552, 16.181], [2.717, 0.834, 18.078], [2.452, 4.795, 19.571], [4.219, 3.128, 22.261], [0.609, 7.398, 18.597], [0.181, 3.763, 15.011], [2.534, 9.896, 19.663], [2.47, 5.788, 23.365], [5.969, 4.543, 21.777], [4.219, 1.687, 23.787], [4.221, 9.745, 23.736], [4.205, 2.134, 18.615], [7.719, 1.689, 23.785], [9.468, 9.788, 21.776], [5.767, 0.982, 17.971], [5.885, 9.967, 19.647], [9.471, 4.537, 21.775], [0.72, 1.685, 23.79], [0.788, 5.899, 20.036], [1.433, 4.896, 16.024], [0.618, 6.497, 15.347], [9.47, 5.79, 23.358], [9.343, 6.275, 18.472], [0.721, 8.373, 22.258], [2.472, 4.536, 21.78], [5.343, 5.067, 12.982], [4.141, 3.415, 20.179], [0.116, 5.107, 12.935], [2.191, 10.32, 16.504], [8.064, 5.194, 13.608], [3.783, 8.311, 13.38], [4.236, 7.481, 17.314], [5.594, 1.007, 15.063], [1.915, 5.962, 17.79], [9.782, 2.436, 16.069], [9.397, 1.4, 18.5], [10.291, 3.74, 17.72], [9.782, 8.568, 15.071], [9.61, 8.91, 18.118], [3.595, 9.736, 15.37], [7.349, 4.959, 16.048]]}, "structure_after_r2SCAN": {"cell_angstrom": [10.5, 10.5, 29.0], "elements": "O O O O Si O O Si O Si O Si O O O O O Si Si O O Si Si Si O Si O O O Si O O O Si Si O O O Si O Si O O Si O Si O O Si O O O O O Si O O O O O O Si O Si Si O O O Si O O Si O O Hf O O O O O Hf O Hf Hf O O O Hf Hf O Hf Hf O O Hf Hf O O O O O O O O O Hf O O Hf Hf O O O O O O O Hf O O O Hf Hf Hf O Hf Hf O O O Hf O O O Hf O O O Hf O Hf O Hf O O O Ba Mg O Ba Ba Ba O Mg O O Ba O O Ba", "tags": "1110101011001110101010100111111101010000011100000000000110011100111100011122121222121121222221111111221212212122121121211121112222122112211121221111111111111111", "positions_angstrom": [[3.952, 4.872, 14.869], [7.667, 8.298, 9.669], [9.639, 2.404, 11.948], [5.884, 2.443, 5.481], [0.442, 1.591, 11.404], [0.564, 1.267, 5.396], [7.035, 1.6, 11.982], [8.22, 1.629, 8.281], [8.918, 6.322, 9.644], [3.143, 5.787, 10.147], [4.979, 0.571, 7.246], [3.121, 4.092, 7.664], [5.175, 10.249, 12.275], [0.514, 8.919, 9.856], [1.45, 8.282, 12.419], [8.508, 2.124, 5.241], [9.437, 8.144, 11.736], [9.2, 8.319, 5.858], [1.63, 8.157, 8.994], [8.0, 7.351, 5.252], [5.565, 0.875, 9.853], [5.835, 0.018, 8.499], [8.332, 7.365, 10.834], [1.862, 1.843, 8.758], [3.276, 1.653, 5.612], [4.343, 7.973, 8.975], [8.408, 2.042, 9.788], [3.563, 4.89, 8.935], [6.133, 3.401, 15.54], [5.583, 4.754, 14.85], [7.649, 4.076, 11.294], [1.798, 6.634, 9.706], [7.012, 6.582, 7.529], [7.428, 5.167, 12.508], [3.934, 6.487, 6.151], [3.047, 8.889, 9.277], [9.583, 1.3, 7.478], [5.411, 6.386, 5.456], [4.66, 1.943, 6.431], [0.157, 7.94, 5.209], [6.974, 6.236, 5.928], [0.236, 0.058, 11.918], [3.062, 2.225, 9.777], [8.143, 2.558, 11.279], [1.915, 0.639, 7.667], [9.534, 1.0, 5.874], [1.792, 3.168, 7.796], [2.84, 7.321, 5.292], [8.152, 7.243, 8.489], [7.395, 0.229, 8.093], [2.162, 9.77, 5.406], [4.149, 7.168, 7.592], [7.429, 4.682, 5.61], [3.195, 5.057, 6.376], [1.643, 8.293, 5.789], [4.513, 2.358, 11.835], [4.351, 6.901, 10.255], [9.048, 9.944, 5.607], [7.467, 2.858, 7.523], [7.24, 6.648, 11.769], [2.931, 4.611, 11.306], [5.522, 1.054, 11.492], [4.41, 3.12, 7.52], [1.981, 0.748, 6.021], [3.122, 2.903, 11.263], [0.621, 1.612, 9.787], [5.543, 8.965, 8.719], [1.764, 2.356, 12.026], [7.337, 3.072, 5.915], [9.196, 7.953, 7.461], [1.437, 8.235, 7.386], [0.367, 8.968, 11.491], [9.211, 1.195, 19.731], [2.376, 9.184, 20.057], [4.146, 1.093, 23.21], [2.394, 7.492, 23.635], [2.258, 1.664, 16.272], [4.15, 10.34, 21.626], [4.186, 3.909, 17.981], [7.647, 10.347, 21.623], [11.146, 1.094, 23.208], [7.647, 7.82, 21.824], [11.083, 10.735, 19.55], [7.646, 1.097, 23.207], [2.41, 3.864, 19.95], [5.882, 1.275, 19.824], [7.646, 2.57, 21.817], [9.112, 2.609, 18.219], [9.398, 8.934, 22.106], [9.397, 5.051, 23.58], [7.646, 6.346, 23.212], [2.398, 3.679, 22.108], [5.898, 5.05, 23.583], [2.501, 1.136, 19.658], [9.446, 8.246, 17.932], [2.567, 2.515, 18.163], [8.3, 6.658, 18.346], [5.758, 6.399, 19.366], [7.849, 9.452, 17.794], [6.202, 6.139, 15.422], [2.397, 5.049, 23.58], [11.147, 7.815, 21.814], [7.508, 4.028, 18.064], [9.4, 7.494, 23.634], [9.445, 9.166, 19.933], [9.398, 3.684, 22.106], [4.147, 7.812, 21.82], [9.446, 2.728, 16.276], [5.896, 8.932, 22.11], [11.377, 5.151, 19.435], [9.397, 10.301, 23.582], [2.395, 10.299, 23.577], [9.512, 4.202, 19.735], [4.147, 2.562, 21.819], [3.64, 9.349, 17.841], [5.865, 9.232, 19.916], [5.895, 7.492, 23.638], [7.449, 5.372, 19.544], [11.148, 2.565, 21.819], [9.56, 8.022, 15.976], [4.382, 1.365, 17.855], [4.095, 5.339, 19.46], [5.896, 3.683, 22.108], [2.241, 7.962, 18.499], [1.033, 4.67, 15.02], [4.218, 10.474, 19.519], [4.146, 6.343, 23.212], [7.646, 5.098, 21.625], [5.896, 2.242, 23.634], [5.898, 10.301, 23.584], [5.865, 2.708, 18.37], [9.396, 2.244, 23.632], [11.144, 10.343, 21.624], [7.442, 1.478, 17.825], [7.542, 10.497, 19.474], [11.148, 5.092, 21.622], [2.397, 2.24, 23.638], [2.42, 6.465, 19.939], [2.534, 5.558, 16.047], [2.281, 7.312, 15.222], [11.146, 6.345, 23.206], [11.019, 6.792, 18.27], [2.398, 8.929, 22.106], [4.149, 5.091, 21.627], [6.033, 4.801, 13.23], [5.837, 3.944, 20.012], [0.722, 5.771, 12.906], [3.743, 10.785, 16.394], [8.77, 5.236, 13.361], [4.521, 8.195, 13.579], [5.832, 7.942, 17.23], [6.952, 1.074, 15.102], [3.478, 6.495, 17.681], [11.308, 2.979, 15.934], [11.063, 1.93, 18.341], [11.966, 4.301, 17.574], [11.328, 9.339, 15.078], [11.246, 9.45, 17.917], [5.043, 9.898, 15.314], [8.703, 5.348, 15.934]]}, "run_times": ["melt and quench of 2 cells with the learned potential PET-MAD, 64 runs (160 atoms): 1,938 to 5,224 s each on 4 vCPUs (AMD EPYC, Intel Xeon).", "r²SCAN relaxation, 127 runs (160 atoms): 118 to 1,087 s each on 16 vCPUs (AMD EPYC, Intel Xeon).", "HSE06 single point, 4 runs (160 atoms): 480 to 941 s each on 16 vCPUs (AMD EPYC, Intel Xeon)."]}